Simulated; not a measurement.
{"formula": "SrZn2", "space_group": "P6/mmm", "property": "orbital make-up of the electronic states", "method": {"name": "r²SCAN, with Löwdin's projections of the states", "program": "our DFT code", "known_error": "In our tests on 61 crystals, our DFT code and VASP agreed within 0.05 eV on a centre and 1 point on a share nine times in ten, but another choice of orbitals often changes a share by 10 to 60% of itself, and typically moves a centre by 0.1 eV, or by 0.3 for an early metal's d and 0.7 for a metal's p."}, "notes": ["Our DFT code projects the states on free atoms' orbitals, made orthogonal by Löwdin's method, and our own script averages over energy, so counts and shares are approximate.", "A shell's centre is the mean energy of the middle 80% of its filled states, over all its element's atoms, and its marks are the means around their 10% and 90% points. Its count includes its share of the bonds, so a formally empty shell has one too.", "In our tests against measurement (in arXiv:1505.05245 and arXiv:2007.11150), r²SCAN put the d states of Zn and Cd 1.6 to 3.2 eV too high.", "Energies are from the Fermi level, and states are counted down to −17 eV. A shell may have gaps between its marks, so its centre is a mean and needn't be a level. Weight in a distant band can pull a mark far out, and the centre too.", "Densities of states are of both spins, and are converged to about 5%, except beside narrow peaks and in dips. Those at the Fermi level are averaged over about 0.1 eV, so beside a steep edge they take in its tail.", "The empty d shell of Sr is projected on for the shares, and not for the counts.", "The d shell of Sr is wide enough to take in part of the neighbours' states, so its weight at the Fermi level can be too high."], "caution": "Some of these results are doubtful; see the notes after them.", "structure": {"cell": {"a": 4.506, "c": 4.266}, "sites": [["Sr", "1a", 0, 0, 0], ["Zn", "2d", "1/3", "2/3", 0.5]], "relaxed_in": "r²SCAN", "starting_structure": "a calculated one from the Alexandria database"}, "values": {"filled_shells": {"Zn 3d": {"electrons_per_atom": 10.0, "centre_eV": -7.35, "lower_mark_eV": -7.7, "upper_mark_eV": -7.0}}, "states_at_the_fermi_level_per_eV_per_atom": 0.7, "mean_states_per_eV_per_atom_in_ranges_from_the_fermi_level": {"−1.5 to 0 eV": 0.48, "−0.3 to 0 eV": 0.68, "0 to 0.3 eV": 0.71, "0 to 1.5 eV": 0.62}, "shares_at_the_fermi_level_percent": {"Sr 4d": 47, "Zn 3d": 1, "the rest": 53}, "states_at_the_fermi_level_per_eV_per_atom_of_its_element": {"Sr 4d": 0.98, "Zn 3d": 0.006}}, "ground_state": {"method": "r²SCAN", "program": "our DFT code", "energy_above_hull_meV_per_atom": 0, "magnetic_order": "none"}, "notes_on_the_results": {"notes": ["Within 1.5 eV of the Fermi level the density of states, per eV and atom and averaged over about 0.1 eV, is highest (0.71) at +0.10 eV. Within 1.5 eV of the Fermi level it is lowest (0.25) at the lower end of that range.", "The rest of the states lies in shells that aren't named, such as most elements' outer s, or in no orbital, as between the atoms. At the Fermi level it is so large that the named shells are a poor description. Most metals' empty p shells aren't projected on, so their neighbours' counts and shares take in part of that weight."]}, "run_times": {"this_property": ["Our DFT code, r²SCAN single point with density of states, 2 runs (3 atoms, 648 k-points, 4,624-point k-mesh for the density of states): 9 s each on 4 vCPUs (AMD EPYC).", "Of these, the runs added for the analysis of the shells (methods run: r²SCAN) used 36 vCPU-seconds.", "Of these, the runs added for the analysis of the Fermi level (methods run: r²SCAN) used 36 vCPU-seconds.", "A calculation may also rest on runs that weren't added for it."]}}